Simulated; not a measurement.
{"formula": "PdP2", "space_group": "C2/c", "property": "a calculation that gave no result", "of": {"calculation": "a search for hops corrected by DFT", "settings": {"ion": "P", "by": "interstitial", "charge": 0, "directions": 3}}, "method": {"name": "a search for hops corrected by DFT, for the crystal as relaxed in r²SCAN", "program": "UPET 0.3.1, and the DFT code"}, "structure": {"cell": {"a": 6.894, "b": 5.864, "c": 5.887, "beta": 121.67}, "sites": [["Pd", "4c", 0.25, 0.25, 0], ["P", "8f", 0.1862, 0.1241, 0.334]], "relaxed_in": "r²SCAN", "starting_structure": "a calculated one from the Materials Project"}, "ground_state": {"method": "r²SCAN", "program": "dft", "energy_above_hull_meV_per_atom": 0, "magnetic_order": "none"}, "notes_on_the_results": {"notes": ["No barrier is given for interstitial P in a neutral cell in all three directions, since DFT didn't settle the saddle in 10 steps from the learned potential's structure. The search ran in the learned potential PET-MAD, in a supercell of 48 atoms that repeats every 9.1 Å, with the crystal's lattice held. The supercell is neutral, but its interstitial may pass charge to the crystal's bands, and a real one may be charged. As the potential relaxes it, without DFT, the interstitial can rest in several forms. The lowest turned up only along one of the paths, and is at (0.18, 0.66, 0.39), with 2 Pd at 2.23 to 2.59 Å and 2 P at 2.18 to 2.21 Å (1 atom of Pd has moved 1.5 Å). Form A, which is 0.33 eV higher, is a pair of P atoms 2.12 Å apart that share one P site. Form B, which is 0.33 eV higher, is a pair of P atoms 2.14 Å apart that share one P site. Form C, which is 0.57 eV higher, is at (0.06, 0.51, 0.17), with 3 Pd at 2.33 to 2.52 Å and 2 P at 2.16 to 2.41 Å. Form D, which is 0.51 eV higher, is at (0.16, 0.23, 0.83), with 2 Pd at 2.16 to 2.40 Å and 2 P at 2.15 to 2.20 Å (1 atom of Pd has moved 1.4 Å). Energies are counted from the interstitial's lowest form, and the potential's values, with the same correction for the cell's size, are in brackets. Those values, all of the potential's other figures below and the lengths of the hops come from structures that the potential relaxed and DFT didn't. The interstitial's hops calculated in r²SCAN are one from form A to form B, of 1.70 Å, with its saddle at 0.91 eV (1.00); one from form B to form C, in which 2 atoms move together, by 1.50 and 1.33 Å, at 0.97 eV (0.87); one from form B to form C, in which 2 atoms move together, by 1.68 and 1.50 Å, at 0.99 eV (1.13); one from form C to form C, of 1.70 Å, at 1.04 eV (0.96); one from form B to form B, in which 3 atoms move, but not in step, by 1.60, 1.50 and 0.79 Å, at 1.10 eV (1.13); one from form A to form B, in which 3 atoms move together, by 1.71, 1.08 and 0.79 Å, at 1.27 eV (1.14). DFT's steps broke off before they had settled the saddle at 0.99 eV, so that energy is only the last step's, and is no result. The potential's own energies, on structures that it relaxed and DFT didn't, give 1.13 eV. Taken as they stand, DFT's give a path in all three directions at 1.10 eV, which includes +0.04 eV for the cell's size, from structures that the potential relaxed and DFT didn't. That figure comes from a run that broke down, so it is no result. The path also needs 1 other kind of hop, with a lower saddle, which only the potential calculated. For such a defect a potential can be much farther from DFT than for a simple ion in a salt. In the supercell the potential has 0.82 eV for the saddle that limits its own easiest path, and on the same structures, with no atom moved, a second potential, PET-OMat, has 0.61 eV.", "The remaining notes are on the crystal's structure and ground state.", "At its size, the gap in r²SCAN is typically 20 to 40% too narrow, by our tests, and can be under half the real one."]}, "run_times": {"this_calculation": ["The learned potential PET-MAD, relaxations and nudged elastic bands for an interstitial's hops, then single points of the smaller cell in PET-OMat (49 atoms, at least 20 paths, minima and saddles relaxed again with 289 atoms): 1.7 h on 16 vCPUs (AMD EPYC).", "The learned potential PET-MAD, finite-difference Hessian to precondition DFT's steps, 7 runs (49 atoms): 31 to 48 s each on 4 vCPUs (AMD EPYC), summing to 4.4 min.", "r²SCAN single point, 31 runs (49 atoms, 9 k-points, spin-polarised): 16 to 36 s each on 16 vCPUs (AMD EPYC), summing to 13 min.", "Together these used 31 vCPU-hours."]}}